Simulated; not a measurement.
{"formula": "Ag2BiPuSe4", "space_group": "P2/m", "property": "Bader charges", "method": {"name": "r²SCAN, with Bader's analysis of the density", "program": "our DFT code", "known_error": "In our tests on over 100 crystals, our DFT code's and VASP's mean charges of an element differed by 0.01 e in the median, and by about 0.3 e at most, in perchlorates, where our DFT code's match a calculation with all the electrons."}, "notes": ["Sites are numbered by element in the order of the structure's list, and are given only where an element's atoms differ by 0.05 e or more.", "A Bader charge is not an oxidation state: in a salt it's usually smaller, and in an alloy it also counts how the atoms share the space.", "Our own script averages the atoms' charges, and gives any maximum of the density on a bond between two like atoms of a non-metal or metalloid to those atoms.", "The values leave out spin–orbit coupling.", "The remaining notes are on the crystal's structure and ground state.", "A partly filled 5f shell has several states in r²SCAN, and a calculation can end in one that is up to 0.1 eV per atom above the lowest, with another gap and another ranking of the magnetic orders.", "r²SCAN puts the filled 5f levels of plutonium too high and the empty ones too low, so the real gap may be much wider than r²SCAN's.", "The ground state's band edges weren't searched for again with spin–orbit coupling, so its gap with that may be too wide. The ground state's two gaps alone don't show whether spin–orbit coupling has inverted the bands.", "With spin–orbit coupling a gap in r²SCAN is usually too narrow, unless the bands are inverted, so it needn't be nearer the real one than the gap without.", "r²SCAN can choose the wrong magnetic order, or give one to a crystal that really has none."], "caution": "The crystal's structure or ground state is in some doubt; see the notes after the results.", "values": {"mean_charges_e": {"Ag": 0.41, "Bi": 1.13, "Pu": 1.72, "Se": -0.92}, "charges_of_unlike_sites_e": {"Se1": -0.87, "Se2": -0.97}, "mean_basin_volumes_Å3": {"Ag": 20.1, "Bi": 23.6, "Pu": 21.6, "Se": 28.5}}, "structure": {"cell": {"a": 6.918, "b": 4.243, "c": 7.311, "beta": 111.65}, "sites": [["Ag", "1a", 0, 0, 0], ["Ag", "1f", 0, 0.5, 0.5], ["Bi", "1e", 0.5, 0.5, 0], ["Pu", "1g", 0.5, 0, 0.5], ["Se", "2m", 0.2413, 0, 0.7428], ["Se", "2n", 0.2456, 0.5, 0.2468]], "relaxed_in": "r²SCAN", "starting_structure": "a calculated one from the Alexandria database"}, "ground_state": {"method": "r²SCAN", "program": "our DFT code", "energy_above_hull_meV_per_atom": 24, "magnetic_order": "antiferromagnetic"}, "notes_on_the_results": {"notes": ["The remaining notes are on the crystal's structure and ground state.", "The ground state's moments on plutonium are the spins alone, without the orbital moments that spin–orbit coupling brings. The real moments on plutonium, and their order, may be quite different, or they may vanish."]}, "run_times": {"this_property": ["Our DFT code, r²SCAN single point with Bader charges (16 atoms, 120 k-points, spin-polarised): 75 s on 16 vCPUs (Intel Xeon)."]}}